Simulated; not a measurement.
{"series": "Ti(CH3C(CH2)CH3)Cl3* → TiCl3* + CH3C(CH2)CH3*, on the clean faces of conductors", "what_changes": "the face", "about": "These values are gathered from the members' own records, and the series may have further members that aren't given here. A pair of members is compared in the methods that have both. The methods disagree on it if two put it in opposite orders, each by more than any stated margin, and it's otherwise too close to tell if one is within that margin. Signs are counted likewise. A percentage is null where the mean size is within the margin. Agreement between methods doesn't show that they're right.", "quantities": [{"quantity": "the reaction's energy, in eV", "methods_and_checks": ["Plane-wave PAW DFT. rev-vdW-DF2 made the structures and vibrations, from starts that learned potentials proposed, and r²SCAN+rVV10, optB88-vdW and RPBE are single points on those structures. optB88-vdW is close kin to rev-vdW-DF2, so their agreement shows little, and RPBE has no dispersion, so it binds large fragments too weakly. A star marks what is adsorbed. Each fragment is alone in its cell on a clean face, where a film that grows is crowded and rough. Energies are electronic, with no zero-point energy unless they say so. Against 9 binding energies of H, O and small molecules on Ru, Rh and Ir, derived from measurements, the mean absolute error was 0.33 eV (29% of the mean size) in rev-vdW-DF2, 0.49 (43%) in r²SCAN+rVV10, 0.33 (29%) in optB88-vdW and 0.29 (25%) in RPBE. In rev-vdW-DF2, all of them were too strong. RPBE's error is mostly that of NH₃ and two alkanes, which it binds too weakly or not at all. In rev-vdW-DF2, 7 differences between them of over 0.2 eV (0.61 on average) were 25% off, and 100% had the right sign. So rev-vdW-DF2 missed our pass mark (0.2 eV and 25%, with differences under 50% off and 85% right in sign). Trends between faces are barely tested. No measured case had a halogen, a precursor or a large ligand, or was on Mo or a compound. In all 26 whole reactions that were checked against tabulated enthalpies (of metal halides, carbonyls and RuO₄), all four methods put the way from the gaseous precursor to the film too far uphill, by a mean 1.6 to 1.9 eV a molecule (47% to 57% of the mean size). Their spread doesn't show this error, and how it's shared among the steps is unknown."], "members": [{"member": "Al₃Ti(110)", "note": "TiCl3* has a moment in r²SCAN+rVV10 that differs from rev-vdW-DF2's by over 2 μB, so that energy may include the slab's own magnetism.", "rev-vdW-DF2": 0.19, "r²SCAN+rVV10": 0.1, "optB88-vdW": 0.18, "RPBE": -0.29}, {"member": "γ-TiAl(110)", "note": "TiCl3* has a moment, but r²SCAN+rVV10 would make the whole slab a magnet. So that method ran without spin, and its energy includes rev-vdW-DF2's change with spin, of -0.01 eV. TiCl3* has a moment in RPBE that differs from rev-vdW-DF2's by over 2 μB, so that energy may include the slab's own magnetism.", "rev-vdW-DF2": 0.03, "r²SCAN+rVV10": 0.05, "optB88-vdW": 0.02, "RPBE": -0.5}], "agreement": {"margin": 0.05, "all methods but RPBE": {"on_each_member's_sign": {"agree": 1, "disagree": 0, "too_close_to_tell": 1}, "on_each_pair's_order": {"agree": 0, "disagree": 0, "too_close_to_tell": 1}}, "all methods": {"on_each_member's_sign": {"agree": 0, "disagree": 1, "too_close_to_tell": 1}, "on_each_pair's_order": {"agree": 0, "disagree": 0, "too_close_to_tell": 1}}, "r²SCAN+rVV10 against rev-vdW-DF2": {"on_each_member's_sign": {"agree": 1, "disagree": 0, "too_close_to_tell": 1}, "on_each_pair's_order": {"agree": 0, "disagree": 0, "too_close_to_tell": 1}, "mean_difference": -0.035, "mean_absolute_difference_as_percent_of_the_mean_size": 50.0, "mean_absolute_difference_in_changes_between_members_as_percent_of_their_mean_size": 68.8}, "optB88-vdW against rev-vdW-DF2": {"on_each_member's_sign": {"agree": 1, "disagree": 0, "too_close_to_tell": 1}, "on_each_pair's_order": {"agree": 1, "disagree": 0}, "mean_difference": -0.01, "mean_absolute_difference_as_percent_of_the_mean_size": 9.1, "mean_absolute_difference_in_changes_between_members_as_percent_of_their_mean_size": 0.0}, "RPBE against rev-vdW-DF2": {"on_each_member's_sign": {"agree": 0, "disagree": 1, "too_close_to_tell": 1}, "on_each_pair's_order": {"agree": 1, "disagree": 0}, "mean_difference": -0.505, "mean_absolute_difference_as_percent_of_the_mean_size": 459.1, "mean_absolute_difference_in_changes_between_members_as_percent_of_their_mean_size": 31.3}}}, {"quantity": "the barrier, as the rise from the reactants to the highest of them, the top and the products, in eV", "methods_and_checks": ["Plane-wave PAW DFT. rev-vdW-DF2 made the structures and vibrations, from starts that learned potentials proposed, and r²SCAN+rVV10, optB88-vdW and RPBE are single points on those structures. optB88-vdW is close kin to rev-vdW-DF2, so their agreement shows little, and RPBE has no dispersion, so it binds large fragments too weakly. A star marks what is adsorbed. Each fragment is alone in its cell on a clean face, where a film that grows is crowded and rough. Energies are electronic, with no zero-point energy unless they say so. Against 15 barriers of small molecules on Ru, Rh, Ir and NiAl, derived from measurements (three are those of functionals that match molecular beams, one of them RPBE), the mean absolute error was 0.41 eV (46% of the mean size) in rev-vdW-DF2, 0.50 (55%) in r²SCAN+rVV10, 0.35 (39%) in optB88-vdW and 0.16 (18%) in RPBE. On average rev-vdW-DF2 put the 7 from the gas 0.56 eV (77%) too low, the 5 splittings on the surface 0.29 eV (31%) too low and the 3 recombinations 0.28 eV (22%) too high. In rev-vdW-DF2, 29 differences between them of over 0.2 eV (0.87 on average) were 58% off, and 86% had the right sign. So rev-vdW-DF2 missed our pass mark (0.2 eV and 25%, with differences under 50% off and 85% right in sign). RPBE met it. Trends between faces are barely tested. No measured case had a halogen, a precursor or a large ligand, or was on Mo or a silicide. In all 26 whole reactions that were checked against tabulated enthalpies (of metal halides, carbonyls and RuO₄), all four methods put the way from the gaseous precursor to the film too far uphill, by a mean 1.6 to 1.9 eV a molecule (47% to 57% of the mean size). Their spread doesn't show this error, and how it's shared among the steps is unknown."], "members": [{"member": "Al₃Ti(110)", "note": "TiCl3* has a moment in r²SCAN+rVV10 that differs from rev-vdW-DF2's by over 2 μB, so that energy may include the slab's own magnetism. The top has a moment in r²SCAN+rVV10 that differs from rev-vdW-DF2's by over 2 μB, so that energy may include the slab's own magnetism. ", "rev-vdW-DF2": 0.59, "r²SCAN+rVV10": 0.45, "optB88-vdW": 0.56, "RPBE": 0.28}, {"member": "γ-TiAl(110)", "note": "TiCl3* has a moment, but r²SCAN+rVV10 would make the whole slab a magnet. So that method ran without spin, and its energy includes rev-vdW-DF2's change with spin, of -0.01 eV. TiCl3* has a moment in RPBE that differs from rev-vdW-DF2's by over 2 μB, so that energy may include the slab's own magnetism.", "rev-vdW-DF2": 0.39, "r²SCAN+rVV10": 0.41, "optB88-vdW": 0.41, "RPBE": 0.31}], "agreement": {"margin": 0.05, "all methods but RPBE": {"on_each_member's_sign": {"agree": 2, "disagree": 0}, "on_each_pair's_order": {"agree": 0, "disagree": 0, "too_close_to_tell": 1}}, "all methods": {"on_each_member's_sign": {"agree": 2, "disagree": 0}, "on_each_pair's_order": {"agree": 0, "disagree": 0, "too_close_to_tell": 1}}, "r²SCAN+rVV10 against rev-vdW-DF2": {"on_each_member's_sign": {"agree": 2, "disagree": 0}, "on_each_pair's_order": {"agree": 0, "disagree": 0, "too_close_to_tell": 1}, "mean_difference": -0.06, "mean_absolute_difference_as_percent_of_the_mean_size": 16.3, "mean_absolute_difference_in_changes_between_members_as_percent_of_their_mean_size": 80.0}, "optB88-vdW against rev-vdW-DF2": {"on_each_member's_sign": {"agree": 2, "disagree": 0}, "on_each_pair's_order": {"agree": 1, "disagree": 0}, "mean_difference": -0.005, "mean_absolute_difference_as_percent_of_the_mean_size": 5.1, "mean_absolute_difference_in_changes_between_members_as_percent_of_their_mean_size": 25.0}, "RPBE against rev-vdW-DF2": {"on_each_member's_sign": {"agree": 2, "disagree": 0}, "on_each_pair's_order": {"agree": 0, "disagree": 0, "too_close_to_tell": 1}, "mean_difference": -0.195, "mean_absolute_difference_as_percent_of_the_mean_size": 39.8, "mean_absolute_difference_in_changes_between_members_as_percent_of_their_mean_size": 115.0}}}]}